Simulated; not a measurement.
{"material": "Pd₃Pb on c-BN(001)", "family": "contacts to nitride semiconductors", "design": {"semiconductor": "c-BN", "face": "(001)", "contact": "Pd3Pb"}, "name": "Pd₃Pb on c-BN(001)", "semiconductor": "c-BN", "semiconductor_face": "(001)", "contact": "Pd3Pb", "contact_structure": "relaxed from COD 1538795", "contact_space_group": "Pm-3m", "spin": "none, so any magnetic order is left out", "terminating_element": null, "segregated_element": null, "method": "Periodic cells of alternating semiconductor and contact, each with two interfaces and its own orientation of the contact, which takes the strain. The learned potential PET-MAD chose each cell's endings and arrangement. Our DFT code then relaxed all but the semiconductor's middle in r²SCAN (PAW, 480 eV). A barrier joins r²SCAN's Fermi level to the bulk's HSE06 band edges through the electrostatic potential in that middle, with spin–orbit coupling in the valence edge. It and the interface energy are means of the cell's two interfaces. The interface energy is against the bulk semiconductor and the strained contact, whose strain energy is the learned potential's, at the chemical potentials given, which are in the middle of any range that is left free, and against the pure element for any added atoms. That with no reservoir has each cell at the potentials that favour it least, of those that the two crystals allow. A relaxation has settled once its forces are under 0.12 eV/Å and the next step promises under 0.03 eV, or once they are under 0.35 eV/Å and two steps have gained under 0.03 eV.", "check_against_measurements": {"summary": "This method failed its comparison with measurements on such contacts. Against published electron barriers of 13 contacts on GaN and AlN, it was 1.16 eV off (root mean square), though studies of n-type and p-type layers differ by more than that among themselves. Within one study, the difference between two contacts was 1.00 eV off, which is worse than the 0.42 eV of predicting none. AlGaN₂, BN, most compounds and interface energies are unchecked. That comparison came before the search was made to favour stoichiometric faces, and a rerun of most of its cases was still worse than predicting none. The calculated gaps of GaN and AlN are 3.15 and 5.61 eV, against a measured 3.43 (Liu et al., MRS Proceedings) and 6.02 (Physical Review B 82, 075208, 2010). So these values are this method's, and aren't known to be a real contact's.", "properties": {}}, "notes": ["with one cell, the barrier is that of the arrangement found, and another search could give a different one", "every interface is clean and at 0 K; the search lets the outer 3 to 4 Å of each crystal mix, which for a reactive metal can take up most or all of the contact, as that may be only 11 Å thick", "the search is short and can miss the lowest arrangement, and the barriers have no image lowering or band bending", "the k-mesh is shifted to leave out the zone's centre, so states at a band's very edge aren't sampled; a negative barrier means that the Fermi level lies in the band, and its size is rough", "VASP supplied the band edges' small steps from the k-mesh to the true extrema, and the spin–orbit shift", "in choosing the cells, any more or less N than a stoichiometric face has was priced at whichever end of the semiconductor's range of chemical potentials favours it least"], "electron_barrier_eV": 3.54, "hole_barrier_eV": 2.24, "hse06_band_gap_eV": 5.78, "interface_energy_J_per_m2": 4.69, "interface_energy_with_no_reservoir_J_per_m2": 5.22, "values_are": "means over the cells", "cells_without_a_result": 0, "barrier_standard_error_eV": 0.27, "barrier_standard_error_is": "from the 0.27 eV by which such a contact's cells usually scatter", "chemical_potentials_against_the_elements_eV": {"B": -1.32, "N": -1.32, "Pd": -0.22, "Pb": -0.65}, "cells": [{"contact_face": "(100)", "contact_strains_percent": [-0.8, -0.8], "area_angstrom2": 32.6, "formula": "B51N50Pb6Pd22", "electron_barrier_eV": 3.54, "hole_barrier_eV": 2.24, "interface_energy_J_per_m2": 4.69, "k_mesh": [6, 6, 1], "largest_force_eV_per_angstrom": 0.213, "relaxation_settled": true, "thickest_mixed_layer_angstrom": 0.0, "contact_atoms": 28, "contact_atoms_over_3.6_angstrom_from_the_semiconductors": 20, "structure_from_the_learned_potential": {"lattice_angstrom": [[2.555, 5.11, 0.0], [-5.11, 2.555, 0.0], [-2.562, -0.003, 33.411]], "species": ["Pd", "Pb", "Pb", "Pd", "Pd", "Pd", "Pd", "Pd", "B", "B", "B", "N", "N", "N", "N", "N", "B", "B", "B", "B", "B", "N", "N", "N", "N", "N", "B", "B", "B", "B", "B", "N", "N", "N", "N", "N", "B", "B", "B", "B", "B", "N", "N", "N", "N", "N", "B", "B", "B", "B", "B", "N", "N", "N", "N", "N", "B", "B", "B", "B", "B", "N", "N", "N", "N", "N", "B", "B", "B", "B", "B", "N", "N", "N", "N", "N", "B", "B", "B", "B", "B", "N", "N", "N", "N", "N", "B", "B", "B", "B", "B", "N", "N", "N", "N", "N", "B", "B", "B", "B", "B", "N", "N", "N", "N", "N", "B", "B", "B", "Pd", "Pd", "Pd", "Pd", "Pd", "Pb", "Pb", "Pd", "Pd", "Pd", "Pd", "Pd", "Pb", "Pb", "Pd", "Pd", "Pd", "Pd", "Pd", "Pd"], "cartesian_positions_angstrom": [[-1.277, 6.391, -12.875], [1.277, 5.112, -12.652], [-2.552, 3.834, -12.41], [0.004, 2.554, -12.187], [-2.706, 6.254, -10.57], [-2.402, 1.416, -10.57], [-4.375, 3.758, -9.796], [-0.734, 3.912, -9.802], [-1.283, 6.39, -8.914], [-1.208, 1.274, -8.87], [1.207, 3.838, -8.872], [-3.869, 2.498, -8.101], [-1.255, 5.171, -8.108], [-1.264, 2.482, -8.08], [1.258, 2.628, -8.08], [1.283, 5.111, -8.071], [-2.558, 2.585, -7.259], [-2.555, 5.085, -7.258], [-0.003, 2.555, -7.206], [-2.538, 7.655, -7.17], [-0.02, 5.125, -7.186], [-2.558, 3.835, -6.328], [0.008, 1.274, -6.293], [-2.556, 6.378, -6.296], [-2.555, 1.288, -6.296], [-0.013, 3.84, -6.299], [-3.827, 3.832, -5.411], [-1.284, 3.836, -5.414], [-1.277, 1.286, -5.399], [-1.28, 6.387, -5.403], [1.276, 3.834, -5.405], [-3.831, 2.556, -4.505], [-3.832, 5.109, -4.509], [-1.282, 5.109, -4.509], [1.278, 5.112, -4.502], [-1.281, 2.565, -4.508], [-0.006, 5.109, -3.609], [-2.553, 2.552, -3.608], [-2.553, 5.114, -3.613], [0.002, 0.001, -3.606], [-0.002, 2.556, -3.613], [0.0, 6.387, -2.71], [-2.555, 3.832, -2.71], [-2.555, 6.387, -2.71], [0.0, 1.278, -2.71], [0.0, 3.832, -2.71], [1.278, 3.832, -1.807], [-1.278, 1.278, -1.807], [-1.278, 3.832, -1.807], [-1.278, 6.387, -1.807], [-3.832, 3.832, -1.807], [1.278, 5.11, -0.903], [-1.278, 2.555, -0.903], [-1.278, 5.11, -0.903], [-3.832, 2.555, -0.903], [-3.832, 5.11, -0.903], [-2.555, 5.11, 0.0], [0.0, 0.0, 0.0], [0.0, 2.555, 0.0], [0.0, 5.11, 0.0], [-2.555, 2.555, 0.0], [-2.555, 6.387, 0.903], [0.0, 1.278, 0.903], [0.0, 3.832, 0.903], [0.0, 6.387, 0.903], [-2.555, 3.832, 0.903], [-1.278, 3.832, 1.807], [-1.278, 6.387, 1.807], [-3.832, 3.832, 1.807], [1.278, 3.832, 1.807], [-1.278, 1.278, 1.807], [-1.278, 5.11, 2.71], [-3.832, 2.555, 2.71], [-3.832, 5.11, 2.71], [1.278, 5.11, 2.71], [-1.278, 2.555, 2.71], [-0.001, 2.554, 3.611], [0.001, 5.11, 3.613], [-2.555, 2.552, 3.617], [-2.554, 5.11, 3.612], [0.003, 0.0, 3.609], [-2.549, 3.834, 4.515], [0.003, 6.382, 4.518], [-2.548, 6.387, 4.513], [0.003, 3.833, 4.511], [0.002, 1.275, 4.511], [-1.274, 1.275, 5.415], [1.282, 3.834, 5.407], [-3.827, 3.828, 5.409], [-1.272, 3.836, 5.418], [-1.272, 6.38, 5.421], [-3.833, 2.544, 6.306], [1.275, 5.106, 6.305], [-1.27, 2.564, 6.307], [-3.822, 5.109, 6.298], [-1.269, 5.106, 6.338], [-2.562, 7.639, 7.192], [0.017, 2.569, 7.188], [-2.55, 2.55, 7.221], [-2.523, 5.105, 7.264], [-0.019, 5.106, 7.267], [0.007, 1.274, 8.083], [-2.476, 1.286, 8.095], [-2.627, 3.813, 8.093], [-2.607, 6.406, 8.117], [0.071, 3.802, 8.112], [-1.265, 1.342, 8.881], [-3.833, 3.761, 8.884], [1.286, 3.832, 8.926], [-1.194, 3.286, 9.804], [-1.345, 6.938, 9.805], [1.154, 5.259, 10.58], [-3.7, 4.953, 10.584], [-2.547, 2.561, 12.198], [-1.277, 5.117, 12.415], [0.001, 1.276, 12.668], [1.269, 3.833, 12.89], [0.614, 5.794, 14.664], [-3.177, 4.431, 14.665], [-1.86, 7.01, 14.643], [-0.705, 3.212, 14.646], [-1.282, 5.11, 16.73], [-0.006, 1.278, 16.693], [-2.562, 2.556, 16.713], [1.273, 3.833, 16.712], [0.648, 5.809, 18.78], [-3.216, 4.41, 18.783], [-1.878, 7.048, 18.762], [-0.688, 3.173, 18.76]]}, "structure_relaxed_in_r2scan": {"lattice_angstrom": [[2.555, 5.11, 0.0], [-5.11, 2.555, 0.0], [-2.568, 0.002, 33.53]], "species": ["Pd", "Pb", "Pb", "Pd", "Pd", "Pd", "Pd", "Pd", "B", "B", "B", "N", "N", "N", "N", "N", "B", "B", "B", "B", "B", "N", "N", "N", "N", "N", "B", "B", "B", "B", "B", "N", "N", "N", "N", "N", "B", "B", "B", "B", "B", "N", "N", "N", "N", "N", "B", "B", "B", "B", "B", "N", "N", "N", "N", "N", "B", "B", "B", "B", "B", "N", "N", "N", "N", "N", "B", "B", "B", "B", "B", "N", "N", "N", "N", "N", "B", "B", "B", "B", "B", "N", "N", "N", "N", "N", "B", "B", "B", "B", "B", "N", "N", "N", "N", "N", "B", "B", "B", "B", "B", "N", "N", "N", "N", "N", "B", "B", "B", "Pd", "Pd", "Pd", "Pd", "Pd", "Pb", "Pb", "Pd", "Pd", "Pd", "Pd", "Pd", "Pb", "Pb", "Pd", "Pd", "Pd", "Pd", "Pd", "Pd"], "cartesian_positions_angstrom": [[-1.278, 6.387, -12.896], [1.277, 5.11, -12.777], [-2.556, 3.832, -12.565], [-0.001, 2.555, -12.278], [-2.725, 6.313, -10.574], [-2.385, 1.354, -10.574], [-4.276, 3.778, -9.781], [-0.836, 3.89, -9.78], [-1.278, 6.39, -8.934], [-1.189, 1.27, -8.897], [1.188, 3.844, -8.896], [-3.844, 2.5, -8.126], [-1.265, 5.169, -8.126], [-1.258, 2.473, -8.104], [1.256, 2.641, -8.104], [1.276, 5.113, -8.082], [-2.55, 2.575, -7.264], [-2.561, 5.089, -7.267], [-0.0, 2.554, -7.221], [-2.533, 7.649, -7.193], [-0.023, 5.126, -7.192], [-2.56, 3.832, -6.347], [0.013, 1.272, -6.313], [-2.552, 6.377, -6.31], [-2.56, 1.286, -6.309], [-0.016, 3.838, -6.315], [-3.827, 3.832, -5.418], [-1.289, 3.83, -5.424], [-1.276, 1.281, -5.415], [-1.279, 6.387, -5.406], [1.272, 3.834, -5.418], [-3.834, 2.556, -4.51], [-3.832, 5.114, -4.519], [-1.282, 5.104, -4.513], [1.272, 5.111, -4.516], [-1.277, 2.555, -4.513], [-0.003, 5.109, -3.611], [-2.556, 2.555, -3.612], [-2.558, 5.11, -3.612], [-0.005, 0.002, -3.612], [0.003, 2.555, -3.612], [0.0, 6.387, -2.71], [-2.555, 3.832, -2.71], [-2.555, 6.387, -2.71], [0.0, 1.278, -2.71], [0.0, 3.832, -2.71], [1.278, 3.832, -1.807], [-1.278, 1.278, -1.807], [-1.278, 3.832, -1.807], [-1.278, 6.387, -1.807], [-3.832, 3.832, -1.807], [1.278, 5.11, -0.903], [-1.278, 2.555, -0.903], [-1.278, 5.11, -0.903], [-3.832, 2.555, -0.903], [-3.832, 5.11, -0.903], [-2.555, 5.11, 0.0], [0.0, 0.0, 0.0], [0.0, 2.555, 0.0], [0.0, 5.11, 0.0], [-2.555, 2.555, 0.0], [-2.555, 6.387, 0.903], [0.0, 1.278, 0.903], [0.0, 3.832, 0.903], [0.0, 6.387, 0.903], [-2.555, 3.832, 0.903], [-1.278, 3.832, 1.807], [-1.278, 6.387, 1.807], [-3.832, 3.832, 1.807], [1.278, 3.832, 1.807], [-1.278, 1.278, 1.807], [-1.278, 5.11, 2.71], [-3.832, 2.555, 2.71], [-3.832, 5.11, 2.71], [1.278, 5.11, 2.71], [-1.278, 2.555, 2.71], [-0.001, 2.553, 3.611], [0.0, 5.108, 3.612], [-2.555, 2.554, 3.612], [-2.555, 5.109, 3.611], [0.002, -0.0, 3.612], [-2.551, 3.832, 4.515], [0.004, 6.386, 4.514], [-2.552, 6.384, 4.511], [-0.003, 3.831, 4.512], [-0.001, 1.277, 4.517], [-1.279, 1.277, 5.418], [1.278, 3.834, 5.406], [-3.828, 3.826, 5.412], [-1.276, 3.837, 5.423], [-1.276, 6.378, 5.417], [-3.836, 2.538, 6.309], [1.269, 5.105, 6.314], [-1.271, 2.566, 6.314], [-3.824, 5.112, 6.304], [-1.276, 5.11, 6.345], [-2.566, 7.641, 7.192], [0.017, 2.577, 7.19], [-2.554, 2.557, 7.219], [-2.536, 5.105, 7.26], [-0.021, 5.115, 7.266], [0.002, 1.278, 8.08], [-2.468, 1.3, 8.101], [-2.636, 3.814, 8.104], [-2.611, 6.398, 8.125], [0.059, 3.819, 8.124], [-1.266, 1.367, 8.894], [-3.84, 3.744, 8.895], [1.279, 3.831, 8.932], [-1.219, 3.391, 9.779], [-1.331, 6.83, 9.779], [1.202, 5.279, 10.57], [-3.753, 4.939, 10.573], [-2.561, 2.557, 12.277], [-1.287, 5.114, 12.563], [-0.008, 1.28, 12.774], [1.265, 3.835, 12.894], [0.6, 5.777, 14.738], [-3.178, 4.448, 14.738], [-1.883, 7.023, 14.72], [-0.697, 3.201, 14.721], [-1.29, 5.112, 16.78], [-0.013, 1.279, 16.748], [-2.568, 2.556, 16.764], [1.264, 3.835, 16.764], [0.631, 5.796, 18.808], [-3.212, 4.427, 18.807], [-1.904, 7.055, 18.79], [-0.678, 3.168, 18.789]]}}], "notes_on_the_results": {"notes": ["the search could add or remove atoms at the chemical potentials given, as if from a reservoir, and the interface energy includes what that gained; had the two crystals been their only source, with pure elements left over, the same cells would give 5.22 J/m², or less if those elements reacted in turn"]}, "run_times": ["structure search with the learned potential PET-MAD (129 atoms): 790 s on 16 vCPUs (AMD EPYC).", "r²SCAN relaxation in our DFT code (129 atoms): 166 s on 16 vCPUs (AMD EPYC).", "r²SCAN single point in our DFT code (129 atoms): 371 s on 16 vCPUs (AMD EPYC)."]}